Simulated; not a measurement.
{"formula": "ScV4Si3", "space_group": "Amm2", "property": "magnetocrystalline anisotropy and orbital moments", "method": {"name": "r²SCAN with spin–orbit coupling, in the projected form, by second variation, summed by tetrahedra, without the spins' canting", "program": "dft", "known_error": "On 20 ferromagnetic metals in our tests, given their measured structures and orders, it had the measured easy direction for 16 and the anisotropy constant within a factor of two for 10, but another order can reverse its sign. r²SCAN has no unique form for spins that can tilt. On 60 random magnets with small cells, in the DFT code but with smearing, older PAW data and coarser k-meshes, the spin–orbit part in its multicollinear form, which we trust less, differed from the projected form's by a median of 21%, and had the other sign for 6."}, "notes": ["The anisotropy is for 0 K, and includes the dipolar energy. We haven't tested the orbital moments against measurements.", "The remaining notes are on the crystal's structure and ground state.", "r²SCAN can give a metal moments that are too large, or that the real one lacks, and can choose the wrong order."], "caution": "The crystal's structure or ground state is in some doubt; see the notes after the results.", "values": {"anisotropy_constant_MJ_per_m3": 0.081, "anisotropy_energy_meV_per_magnetic_atom": 0.014, "easy_axis": "b", "hard_axis": "[1 0 0.04]", "direction_is_clear_of_the_k_point_error": true, "orbital_moments_μB": {"spins along b": {"V1": -0.022, "V2": -0.021, "V3": -0.018, "V4": -0.008}, "spins along [−0.09 0 1]": {"V1": -0.013, "V2": -0.013, "V3": -0.021, "V4": -0.008}}}, "structure": {"cell": {"a": 4.93, "b": 12.499, "c": 7.429}, "sites": [["Sc", "4d", 0, 0.1163, 0], ["V", "2a", 0, 0, 0.3706], ["V", "2b", 0.5, 0, 0.8391], ["V", "4e", 0.5, 0.1286, 0.2411], ["V", "8f", 0.2511, 0.1685, 0.6153], ["Si", "2a", 0, 0, 0.7046], ["Si", "2b", 0.5, 0, 0.5001], ["Si", "4d", 0, 0.198, 0.3192], ["Si", "4e", 0.5, 0.1964, 0.9155]], "relaxed_in": "r²SCAN", "starting_structure": "a calculated one from the Alexandria database"}, "ground_state": {"method": "r²SCAN", "program": "dft", "energy_above_hull_meV_per_atom": 62, "magnetic_order": "ferrimagnetic", "kind_of_order_is_decided_in_this_method": false}, "notes_on_the_results": {"notes": ["In the calculated order, spins are opposed in all of the V4–V4 pairs at 2.45 Å and in all at 2.48 Å. An element's sites are numbered as they come in the structure. The real crystal's pattern can be another.", "Spin–orbit coupling is added to the collinear state by second variation. In r²SCAN the spin moments within atomic spheres are V1 1.36; V2 1.22; V3 −1.38; V4 0.73 and −0.62 μB.", "The easiest direction is b. Spins along [−0.09 0 1] cost 0.0145 meV per magnetic atom more, and along [1 0 0.04], the hardest, 0.0268. The barrier between the first two is K = 0.081 MJ/m³, to within about 0.022 from the k-points and how they are summed. The order has less symmetry than the crystal, and these directions are for one of its domains.", "In meV per magnetic atom, the energy along [−0.09 0 1] less that along b is made of +0.0121 from spin–orbit coupling in second variation with smearing, +0.0027 from removing the smearing and −0.0003 from the dipolar fields between the atoms (without a sample's shape). Half the change in each element's spin–orbit energy is Sc −0.0003, V +0.0118, Si +0.0006. That splits what two elements cause together equally between them, and would add up to the first part if second order were exact.", "Orbital moments are means over a site's atoms, projected on orthogonalised (Löwdin) atomic orbitals, in second variation, and positive where parallel to the atom's spin.", "The dipolar part is summed over the spin density of the run without spin–orbit coupling. It leaves out each atom's field on itself, taking an atom to be all the points that lie nearest to it. With touching spheres as the atoms, it would be −0.0010 meV per magnetic atom, in place of −0.0003.", "In its projected form, r²SCAN sees the spin density only along the direction that is being tested, so a tilt of the spins away from that direction has no exchange field. Symmetry lets the spins cant when they lie along some of these directions. The projected form leaves out the energy of that canting, which can exceed the whole anisotropy, and reverse its sign.", "The finest k-mesh has 1,200 points. The directions' energies are summed on it by tetrahedra, which have no smearing but converge more slowly with the k-mesh. The density, the spin and orbital moments and the elements' shares have a Gaussian smearing of 0.1 eV. The PAW data and the cutoff, of 429 eV, are the defaults of the DFT code.", "The remaining notes are on the crystal's structure and ground state.", "In its magnetic order, a distortion shifts atoms by up to 0.02 Å, which is averaged out in the structure that is given."]}, "run_times": {"this_property": ["r²SCAN single point (16 atoms, 150 k-points, spin-polarised): 2.6 min on 8 vCPUs (Intel Xeon).", "NumPy and SciPy, dipolar sum over the spin density: 14 s on 8 vCPUs (Intel Xeon).", "r²SCAN single point with force-theorem magnetic anisotropy, continued from the converged state (16 atoms, 150 k-points, 1,200-point k-mesh for the non-self-consistent bands, spin-polarised): 24 min on 8 vCPUs (Intel Xeon).", "Together these used 3.5 vCPU-hours."]}}